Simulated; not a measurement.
{"formula": "WMo2Al", "space_group": "Ama2", "property": "surface energy and work function", "of": {"face": "(0 1 0)", "termination": "half a plane of Al, with WMo at 0.89 Å beneath it as cut"}, "method": {"name": "r²SCAN on a slab", "program": "dft", "known_error": "In our r²SCAN tests, work functions were 0.2 eV too low on average and up to 0.7 (37 faces of 16 crystals), and five elements' mean surface energies within 21% of measurement; compounds' are untested."}, "notes": ["The surface stress is rough: in our test on one face of a metal, it went from 0.8 to 1.9 N/m with the mesh and the thickness.", "The cut leaves half of one plane on each side, and a face that ends in a whole plane can have very different values.", "The cut breaks 28.9 Mo–Al (2.76 to 2.77 Å), 17.3 W–Mo (2.49 to 3.05 Å), 11.6 Mo–Mo (3.03 Å) and 5.8 W–Al (2.78 Å) bonds per nm², for the two new faces together.", "The slab is bare and stoichiometric. A learned potential (PET-OMat) chose its cut and starting positions, from which r²SCAN relaxed it. A reconstruction may have been missed, and no other thickness was tried.", "The values leave out spin–orbit coupling."], "structure": {"cell": {"a": 4.931, "b": 7.024, "c": 7.024}, "sites": [["W", "4b", 0.25, 0.1237, 0], ["Mo", "4a", 0, 0, 0.3731], ["Mo", "4b", 0.25, 0.3746, 0.2506], ["Al", "4b", 0.25, 0.2483, 0.6247]], "relaxed_in": "r²SCAN", "starting_structure": "a calculated one from the Open Quantum Materials Database", "slab": {"atoms": 24, "thickness_A": 10.5, "surface_cell": {"a": 4.93, "b": 7.02, "gamma": 90.0}}}, "values": {"surface_energy_J_per_m2": 3.07, "work_function_eV": 4.5, "tensile_surface_stress_averaged_over_directions_N_per_m": 3.4, "outer_atoms_move_out_from_slab_middle_A": {"Al": -0.09}}, "ground_state": {"method": "r²SCAN", "program": "dft", "energy_above_hull_meV_per_atom": 8, "magnetic_order": "none"}, "notes_on_the_results": {"notes": ["Another cut of this face gives 3.12 J/m², as the mean of its two sides."]}, "run_times": {"this_property": ["The learned potential PET-OMat, first guess at the structure, which DFT may not use (8 atoms): 9 s on 4 vCPUs (AMD EPYC).", "The learned potential PET-OMat, screening and relaxations of candidate slabs, 3 runs (at most 112 atoms): from 37 s (1 face) to 3.8 min (15 faces) on 16 vCPUs (AMD EPYC), summing to 5.5 min.", "r²SCAN relaxation in a fixed cell, 6 runs (cell with vacuum): from 45 s (24 atoms, 48 k-points, 8 steps) to 5.5 min (48 atoms, 36 k-points, 11 steps) on 16 vCPUs (Intel Xeon), summing to 14 min.", "r²SCAN single point, 11 runs: from 8 s (8 atoms, 1,694 k-points) to 3.8 min (48 atoms, 64 k-points, cell with vacuum) on 16 vCPUs, summing to 13 min.", "Together these used 8.7 vCPU-hours.", "These runs were for 6 cuts of its faces together."]}}